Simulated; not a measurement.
{"formula": "Sb2SeS2", "space_group": "Pnma", "property": "electric field gradients and quadrupole couplings", "method": {"name": "r²SCAN+rVV10", "program": "dft", "known_error": "In our tests on 74 crystals, 83 quadrupole couplings of various elements lay typically 10% from the measured ones, and within 25% four times in five, though small ones can be far off."}, "notes": ["The gradients are for atoms at rest. Vzz is the tensor's principal value of largest size. A coupling is the size of eQVzz/h, for the isotope's tabulated quadrupole moment Q (Stone, IAEA, INDC(NDS)-0833, 2021). A site's number counts its element's sites in the structure's order.", "Spin–orbit coupling is left out, which can move the gradients at and beside Sb. In our tests it moved some heavy elements' by next to nothing, and Bi's in Bi₂Se₃ by over half.", "The remaining notes are on the crystal's structure and ground state.", "Without spin–orbit coupling, a narrow gap in r²SCAN+rVV10 of a compound of Sb, Te, Hg or Tl can be too wide as well as too narrow."], "caution": "The crystal's structure or ground state is in some doubt; see the notes after the results.", "structure": {"cell": {"a": 8.653, "b": 5.49, "c": 11.831}, "sites": [["Sb", "4c", 0.1378, 0.25, 0.2344], ["Sb", "4c", 0.1503, 0.25, 0.9055], ["Se", "4c", 0.3411, 0.25, 0.0733], ["S", "4c", 0.3634, 0.25, 0.7663], ["S", "4c", 0.4015, 0.25, 0.3962]], "relaxed_in": "r²SCAN+rVV10", "starting_structure": "a calculated one from the Alexandria database"}, "values": {"sites": {"Sb1": {"Vzz_1e21_V_per_m2": -20.0, "asymmetry": 0.04, "Vzz_axis": "at 77° to its shortest bond (to S)", "isotope": "121Sb", "quadrupole_coupling_size_MHz": 263, "highest_NQR_line_MHz": 78.9}, "Sb2": {"Vzz_1e21_V_per_m2": -16.3, "asymmetry": 0.72, "Vzz_axis": "at 54° to its shortest bond (to S)", "isotope": "121Sb", "quadrupole_coupling_size_MHz": 214, "highest_NQR_line_MHz": 59.4}, "Se": {"Vzz_1e21_V_per_m2": -35.3, "asymmetry": 0.29}, "S1": {"Vzz_1e21_V_per_m2": -16.7, "asymmetry": 0.07, "isotope": "33S", "quadrupole_coupling_size_MHz": 28.0, "highest_NQR_line_MHz": 14.0}, "S2": {"Vzz_1e21_V_per_m2": -7.74, "asymmetry": 0.15, "isotope": "33S", "quadrupole_coupling_size_MHz": 13.0, "highest_NQR_line_MHz": 6.52}}}, "ground_state": {"method": "r²SCAN+rVV10", "program": "dft", "energy_above_hull_meV_per_atom": 89, "magnetic_order": "none"}, "notes_on_the_results": {"notes": ["By Löwdin's projections, Sb1's p orbital along the axis of Vzz holds 0.90 electrons, and the two across it 0.76 each on average; Sb2's p orbital along the axis of Vzz holds 0.89 electrons, and the two across it 0.77 each on average. These counts move charge from anions to cations, so they compare only between sites with like neighbours, and to about 0.03 electron. In our tests an imbalance of under 0.2 electron followed the gradient poorly.", "The remaining notes are on the crystal's structure and ground state.", "Another structure of this formula, one built by analogy with a form of Sb₂Te₂Se, in space group R-3m, whose strongest bonds, judged by their lengths, form layers, lies 13 meV per atom below the crystal."]}, "run_times": {"this_property": ["r²SCAN+rVV10 single point with electric field gradients (20 atoms, 80 k-points): 15 s on 16 vCPUs (AMD EPYC).", "r²SCAN+rVV10 single point (20 atoms, 80 k-points): 22 s on 16 vCPUs (AMD EPYC).", "Together these used 9.9 vCPU-minutes."]}}